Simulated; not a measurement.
{"series": "β-Hydride elimination from iPr in Si(iPr)Z3, in the gas", "what_changes": "the ligand Z, which stays", "about": "These values are gathered from the members' own records, and the series may have further members that aren't given here. A pair of members is compared in the methods that have both. The methods disagree on it if two put it in opposite orders, each by more than any stated margin, and it's otherwise too close to tell if one is within that margin. Signs are counted likewise. A percentage is null where the mean size is within the margin. Agreement between methods doesn't show that they're right.", "quantities": [{"quantity": "the reaction's enthalpy at 298 K, in kJ/mol", "methods_and_checks": ["Single points, in Gaussian bases, on PBE0-D3(BJ) structures, with shared vibrational and spin–orbit terms. CCSD(T) is in a triple-zeta basis, with MP2's correction to quadruple zeta. A member may never have been made. The check that follows covers only the members that are marked as within it. On 16 measured enthalpies of reductive elimination (of H2, CH4, SiH4 or a halogen, mostly from groups 13 and 14), ωB97M-V is off by a mean of 11 kJ/mol (3.7%), and passes the marks that were set beforehand."], "members": [{"member": "SiH3(iPr) (Z = H)", "ωB97M-V": 109.4, "PBE0-D3(BJ)": 120.4, "r²SCAN-D4": 111.2, "ωB97M(2)": 109.8, "CCSD(T)": 104.9}, {"member": "SiMe3(iPr) (Z = Me)", "ωB97M-V": 115.1, "PBE0-D3(BJ)": 124.3, "r²SCAN-D4": 114.9, "ωB97M(2)": 114.7, "CCSD(T)": 111.2}, {"member": "Si(iPr)4 (Z = iPr, isopropyl)", "ωB97M-V": 106.2, "PBE0-D3(BJ)": 113.8, "r²SCAN-D4": 103.4, "ωB97M(2)": 104.6, "CCSD(T)": 102.2}, {"member": "Si(iPr)F3 (Z = F)", "ωB97M-V": 130.0, "PBE0-D3(BJ)": 140.0, "r²SCAN-D4": 132.7, "ωB97M(2)": 128.3, "CCSD(T)": 122.4}, {"member": "Si(iPr)Cl3 (Z = Cl)", "ωB97M-V": 137.9, "PBE0-D3(BJ)": 147.9, "r²SCAN-D4": 138.2, "ωB97M(2)": 138.5, "CCSD(T)": 132.2}, {"member": "Si(iPr)(NMe2)3 (Z = NMe2, dimethylamido)", "ωB97M-V": 116.3, "PBE0-D3(BJ)": 121.8, "r²SCAN-D4": 113.9, "ωB97M(2)": 114.3, "CCSD(T)": 110.8}, {"member": "Si(iPr)(OMe)3 (Z = OMe, methoxo)", "ωB97M-V": 123.7, "PBE0-D3(BJ)": 132.4, "r²SCAN-D4": 124.1, "ωB97M(2)": 122.2, "CCSD(T)": 118.1}], "agreement": {"margin": 4.0, "all methods": {"on_each_member's_sign": {"agree": 7, "disagree": 0}, "on_each_pair's_order": {"agree": 17, "disagree": 0, "too_close_to_tell": 4}}, "PBE0-D3(BJ) against ωB97M-V": {"on_each_member's_sign": {"agree": 7, "disagree": 0}, "on_each_pair's_order": {"agree": 17, "disagree": 0, "too_close_to_tell": 4}, "mean_difference": 8.86, "mean_absolute_difference_as_percent_of_the_mean_size": 7.4, "mean_absolute_difference_in_changes_between_members_as_percent_of_their_mean_size": 15.6}, "r²SCAN-D4 against ωB97M-V": {"on_each_member's_sign": {"agree": 7, "disagree": 0}, "on_each_pair's_order": {"agree": 17, "disagree": 0, "too_close_to_tell": 4}, "mean_difference": -0.0286, "mean_absolute_difference_as_percent_of_the_mean_size": 1.3, "mean_absolute_difference_in_changes_between_members_as_percent_of_their_mean_size": 17.6}, "ωB97M(2) against ωB97M-V": {"on_each_member's_sign": {"agree": 7, "disagree": 0}, "on_each_pair's_order": {"agree": 19, "disagree": 0, "too_close_to_tell": 2}, "mean_difference": -0.886, "mean_absolute_difference_as_percent_of_the_mean_size": 1.0, "mean_absolute_difference_in_changes_between_members_as_percent_of_their_mean_size": 9.1}, "CCSD(T) against ωB97M-V": {"on_each_member's_sign": {"agree": 7, "disagree": 0}, "on_each_pair's_order": {"agree": 19, "disagree": 0, "too_close_to_tell": 2}, "mean_difference": -5.26, "mean_absolute_difference_as_percent_of_the_mean_size": 4.4, "mean_absolute_difference_in_changes_between_members_as_percent_of_their_mean_size": 10.8}}}, {"quantity": "the saddle point's enthalpy over the separate reactants at 298 K, in kJ/mol", "methods_and_checks": ["Single points, in Gaussian bases, on PBE0-D3(BJ) structures, with shared vibrational and spin–orbit terms. CCSD(T) is in a triple-zeta basis, with MP2's correction to quadruple zeta. A member may never have been made. The check that follows covers only the members that are marked as within it. A check on 9 measured activation energies (of β-hydride elimination from alkyls of B, Al and Ga, and of the decay of SiH4, Si2H6 and GeH4) missed its marks, as only 5 gave a saddle in PBE0. With ωB97M-V added for such saddles, 9 of the same cases give one, and ωB97M-V is off by a mean of 10 kJ/mol (6.3%), and most on Si2H6, whose saddle lies under its products. Its changes between like molecules are 83% off, and too few are clear for a verdict."], "members": [{"member": "SiH3(iPr) (Z = H)", "ωB97M-V": 329.6, "PBE0-D3(BJ)": 317.7, "r²SCAN-D4": 309.7, "ωB97M(2)": 338.2, "CCSD(T)": 334.8}, {"member": "SiMe3(iPr) (Z = Me)", "ωB97M-V": 374.9, "PBE0-D3(BJ)": 364.4, "r²SCAN-D4": 355.6, "ωB97M(2)": 381.3, "CCSD(T)": 378.1}, {"member": "Si(iPr)4 (Z = iPr, isopropyl)", "ωB97M-V": 361.3, "PBE0-D3(BJ)": 351.4, "r²SCAN-D4": 342.3, "ωB97M(2)": 366.5, "CCSD(T)": 365.5}, {"member": "Si(iPr)F3 (Z = F)", "ωB97M-V": 346.8, "PBE0-D3(BJ)": 338.3, "r²SCAN-D4": 328.1, "ωB97M(2)": 355.6, "CCSD(T)": 357.9}, {"member": "Si(iPr)Cl3 (Z = Cl)", "ωB97M-V": 342.3, "PBE0-D3(BJ)": 331.8, "r²SCAN-D4": 324.5, "ωB97M(2)": 350.2, "CCSD(T)": 348.7}, {"member": "Si(iPr)(NMe2)3 (Z = NMe2, dimethylamido)", "ωB97M-V": 356.7, "PBE0-D3(BJ)": 344.6, "r²SCAN-D4": 334.5, "ωB97M(2)": 359.1, "CCSD(T)": 357.1}, {"member": "Si(iPr)(OMe)3 (Z = OMe, methoxo)", "ωB97M-V": 344.8, "PBE0-D3(BJ)": 334.5, "r²SCAN-D4": 324.2, "ωB97M(2)": 349.8, "CCSD(T)": 349.9}], "agreement": {"margin": 4.0, "all methods": {"on_each_member's_sign": {"agree": 7, "disagree": 0}, "on_each_pair's_order": {"agree": 17, "disagree": 0, "too_close_to_tell": 4}}, "PBE0-D3(BJ) against ωB97M-V": {"on_each_member's_sign": {"agree": 7, "disagree": 0}, "on_each_pair's_order": {"agree": 19, "disagree": 0, "too_close_to_tell": 2}, "mean_difference": -10.5, "mean_absolute_difference_as_percent_of_the_mean_size": 3.0, "mean_absolute_difference_in_changes_between_members_as_percent_of_their_mean_size": 8.1}, "r²SCAN-D4 against ωB97M-V": {"on_each_member's_sign": {"agree": 7, "disagree": 0}, "on_each_pair's_order": {"agree": 18, "disagree": 0, "too_close_to_tell": 3}, "mean_difference": -19.6, "mean_absolute_difference_as_percent_of_the_mean_size": 5.6, "mean_absolute_difference_in_changes_between_members_as_percent_of_their_mean_size": 9.6}, "ωB97M(2) against ωB97M-V": {"on_each_member's_sign": {"agree": 7, "disagree": 0}, "on_each_pair's_order": {"agree": 18, "disagree": 0, "too_close_to_tell": 3}, "mean_difference": 6.33, "mean_absolute_difference_as_percent_of_the_mean_size": 1.8, "mean_absolute_difference_in_changes_between_members_as_percent_of_their_mean_size": 15.7}, "CCSD(T) against ωB97M-V": {"on_each_member's_sign": {"agree": 7, "disagree": 0}, "on_each_pair's_order": {"agree": 18, "disagree": 0, "too_close_to_tell": 3}, "mean_difference": 5.09, "mean_absolute_difference_as_percent_of_the_mean_size": 1.4, "mean_absolute_difference_in_changes_between_members_as_percent_of_their_mean_size": 21.3}}}]}